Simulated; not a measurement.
{"formula": "PdH", "space_group": "Fm-3m", "property": "relaxed structure and ground state", "method": {"name": "PBEsol", "program": "dft", "in_general": "The crystal is relaxed with density functional theory in a plane-wave PAW code, using PBEsol, a GGA functional, with spin. DFT starts from a learned potential's guess (PET-MAD or PET-OMat) where that lies near the starting structure, and from the starting structure too where the guess goes far. A few collinear magnetic orders are tried wherever a moment survives, and the relaxation keeps the starting symmetry unless such an order lowers it. All this is at 0 K, for perfectly ordered crystals, without zero-point energy, spin–orbit coupling, a Hubbard U or long-range dispersion forces."}, "structure": {"cell": {"a": 4.072}, "sites": [["Pd", "4a", 0, 0, 0], ["H", "4b", 0.5, 0.5, 0.5]], "relaxed_in": "PBEsol", "starting_structure": "a measured one from the Crystallography Open Database", "before_relaxation": {"space_group": "Fm-3m", "cell": {"a": 4.085}, "sites": [["Pd", "4a", 0, 0, 0], ["H", "4b", 0.5, 0.5, 0.5]]}}, "values": {"volume_Å3_per_atom": 8.44, "density_g_per_cm3": 10.57, "formation_energy_eV_per_atom": -0.163, "band_gap_eV": 0.0, "magnetic_order": "none"}, "measured": ["Measured at an unlisted temperature: a = 4.085 Å (Schirber and Morosin, Physical Review B 12, 117, 1975; COD 1539199). The relaxed volume is 0.9% smaller."], "notes_on_the_results": {"notes": ["Relaxed PdH: space group Fm-3m, 2 atoms in the primitive cell, 8.44 Å³ per atom, 10.57 g/cm³", "Neighbours: Pd has 6 H at 2.04 Å and 12 Pd at 2.88 Å [PdH₆ octahedron]. H has 6 Pd at 2.04 Å.", "Formation energy: −0.163 eV per atom, from fcc Pd (space group Fm-3m) and H₂ molecules.", "Magnetism: no moments. No lower state came from starting with parallel spins.", "Band gap (PBEsol): none, so it is a metal. The density of states at the Fermi level, averaged over about 0.1 eV, is 0.23 per eV per atom."]}, "run_times": {"this_calculation": ["PBEsol single point, 4 runs (2 atoms): from 3 s (15×15×15 k-mesh, spin-polarised, light settings) to 7 s (8×8×8 k-mesh, spin-polarised) on 4 vCPUs, summing to 21 s.", "PBEsol relaxation, 2 runs (2 atoms, 5 steps): 4 s (17×17×17 k-mesh) and 5 s (23×23×23 k-mesh) on 4 vCPUs (AMD EPYC).", "PBEsol single point with band energies (2 atoms, 14×14×14 k-mesh, bands at 376 k-points): 4 s on 4 vCPUs (Intel Xeon).", "Together these used 2.3 vCPU-minutes."]}}